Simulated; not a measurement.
{"formula": "SnGe4Te4Se", "space_group": "R3m", "property": "large polarons", "method": {"name": "r²SCAN+rVV10, by Fröhlich's model and Feynman's solution of it, from the band masses, the Born charges and the vibrations at Γ, with the response to a field in r²SCAN", "program": "dft", "known_error": "In our tests on six simple semiconductors and halides, the electrons' coupling lay within 20% of the value that follows from measurements in five (listed by Devreese, arXiv:cond-mat/0004497) and was half of it in CuCl (whose measured phonon we took from memory), and holes, edges of d or f bands and compounds of Pb, Bi or Po weren't tested."}, "notes": ["Spin–orbit coupling is left out. Where an edge is made of the levels of Sn or Te or Se, other than s levels, it can change that carrier's mass severalfold, and the other values change with the mass.", "Masses are in electron masses, at the polar phonons' energy from each band edge, and α is the Fröhlich coupling. The model leaves out short-range forces, which can trap a carrier whatever its α.", "Here k is in the reciprocal vectors of the cell that is given.", "The remaining notes are on the crystal's structure and ground state.", "Without spin–orbit coupling, a narrow gap in r²SCAN+rVV10 of a compound of Sb, Te, Hg or Tl can be too wide as well as too narrow."], "caution": "Some of these results are doubtful; see the notes after them.", "values": {"electron_frohlich_coupling": 0.259, "electron_polaron_binding_meV": 4.9, "electron_polaron_mass_m_e": 0.2, "hole_frohlich_coupling": 0.204, "hole_polaron_binding_meV": 3.8, "hole_polaron_mass_m_e": 0.17, "mean_longitudinal_polar_phonon_meV": 19}, "structure": {"cell": {"a": 4.179, "c": 54.037}, "sites": [["Sn", "3a", 0, 0, 0], ["Ge", "3a", 0, 0, 0.1965], ["Ge", "3a", 0, 0, 0.3971], ["Ge", "3a", 0, 0, 0.5959], ["Ge", "3a", 0, 0, 0.7969], ["Te", "3a", 0, 0, 0.0909], ["Te", "3a", 0, 0, 0.2897], ["Te", "3a", 0, 0, 0.4907], ["Te", "3a", 0, 0, 0.8902], ["Se", "3a", 0, 0, 0.6934]], "relaxed_in": "r²SCAN+rVV10", "starting_structure": "a calculated one from the Materials Project"}, "ground_state": {"method": "r²SCAN+rVV10", "program": "dft", "energy_above_hull_meV_per_atom": 33, "magnetic_order": "none"}, "notes_on_the_results": {"notes": ["ε∞ is 34.09 and ε₀ is 84.2, and 1/ε∞ − 1/ε₀, as a mean over directions, is 0.0167. The longitudinal polar modes that screen most lie between 15 and 20 meV.", "Electrons, at the zone-boundary point k = (0.5, 0, 0.5): the conductivity mass is 0.19, and α uses ⟨√m⟩² = 0.31. Summed over the polar modes, α is 0.26, and with a mean phonon of 19 meV the length √(ħ/2mω) is 25.6 Å. The polaron is bound by 4.9 meV, and its mass is 0.20. With the band's anisotropy, the coupling adds to the polaron's mass, to first order, as α = 0.36 would in a round band. By direction and band, the masses run from about 0.083 to 2.7 or more, so one mass stands for them only roughly.", "Holes, at a point near k = (0, 0.15, 1): the conductivity mass is 0.16, and α uses ⟨√m⟩² = 0.20. Summed over the polar modes, α is 0.20, and with a mean phonon of 18 meV the length √(ħ/2mω) is 31.9 Å. The polaron is bound by 3.8 meV, and its mass is 0.17. With the band's anisotropy, the coupling adds to the polaron's mass, to first order, as α = 0.25 would in a round band. By direction and band, the masses run from about 0.11 to 1.1 or more, so one mass stands for them only roughly. Another valley at the zone-boundary point k = (0.5, 0, 0.5), 0.10 eV further from the gap, is left out.", "Each band within 0.12 eV of an edge is calculated out to 0.4 Å⁻¹ from it, and interpolated smoothly between the calculated directions. The conductivity mass is from the carriers' mean squared speed in those bands, by Boltzmann's weights. Their kT is set to two fifths of the phonons' energy, so that a parabolic band's current would be carried at that energy.", "For the coupling and the range of masses, a band is taken as a parabola in each direction, which understates α and the polaron's mass where it flattens further out. Where it doesn't reach the phonons' energy, the parabola is fitted where it comes nearest to that, and is rough. In the coupling, a split-off band counts by its Boltzmann factor at 300 K, or is left out if it's over 0.04 eV away and flat in some direction. A polaron's mass is the conductivity mass times the factor that Feynman's whole solution gives for the ellipsoid that best fits its band.", "With so narrow a calculated gap, ε∞ and a light band's mass can be far off, and the polarons' values with them."]}, "run_times": {"this_property": ["r²SCAN+rVV10 finite-difference Γ-point phonons with their ground state (10 atoms, 169 k-points): 6.9 min on 4 vCPUs (Intel Xeon 6975P-C).", "r²SCAN DFPT permittivity and Born charges with their ground state (10 atoms, 169 k-points, 289-point k-mesh for the density and further k-points of its own for the field's response): 16 min on 4 vCPUs (Intel Xeon Platinum 8259CL).", "r²SCAN+rVV10 single point with band energies, 2 runs (10 atoms, 100 k-points): 23 s (bands at 98 k-points) and 45 s (bands at 197 k-points) on 16 vCPUs (Intel Xeon).", "r²SCAN+rVV10 single point with band energies, 6 runs (10 atoms, 100 k-points): from 10 s (bands at 1 k-point) to 29 s (bands at 30 k-points) on 4 vCPUs (Intel Xeon), summing to 1.7 min.", "Together these used 2.0 vCPU-hours."]}}